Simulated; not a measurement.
{"formula": "SrMnF6", "space_group": "R-3", "property": "band gap", "method": {"name": "HSE06, without phonons or spin–orbit coupling", "program": "dft", "known_error": "In our tests on 44 magnetic insulators of 3d metals, HSE06 missed the measured gap, mostly an edge of absorption, by 0.7 eV on average, and was usually too wide."}, "notes": ["The least direct gap is taken within one spin.", "Excitations within a partly filled d shell can absorb light far below this gap.", "Coordinates of k are in the reciprocal axes of the conventional cell.", "The remaining notes are on the crystal's structure and ground state.", "r²SCAN+U can choose the wrong magnetic order, or give one to a crystal that really has none."], "caution": "The crystal's structure or ground state is in some doubt; see the notes after the results.", "values": {"band_gap_eV": 5.58, "gap_type": "indirect, but nearly direct", "valence_top_at": "zone-boundary point k = (0.5, 0, 0.5)", "conduction_bottom_at": "zone-boundary point k = (0, 0.5, 1)", "least_direct_gap_eV": 5.6, "least_direct_gap_at": "zone-boundary point k = (0, 0.5, 1)", "sizes_of_the_largest_moments_within_atomic_spheres_μB": {"Mn": 2.53}}, "structure": {"cell": {"a": 5.235, "c": 14.668}, "sites": [["Sr", "3a", 0, 0, 0], ["Mn", "3b", 0, 0, 0.5], ["F", "18f", -0.0306, 0.2644, 0.5718]], "relaxed_in": "r²SCAN+U (U = 1.7 eV on Mn)", "starting_structure": "a calculated one, made by putting other elements into a structure from the Materials Project or the Crystallography Open Database and relaxing it with the learned potential PET-OMat"}, "ground_state": {"method": "r²SCAN+U", "program": "dft", "energy_above_hull_meV_per_atom": 30, "band_gap_eV": 3.94, "magnetic_order": "ferromagnetic", "kind_of_order_is_decided_in_this_method": false}, "notes_on_the_results": {"notes": ["Both edges belong to the majority spin.", "The remaining notes are on the crystal's structure and ground state.", "The crystal lies 30 meV per atom above another structure of this formula, one built by analogy with a form of SrCrF₆, in space group R-3m.", "The magnetic order is undecided, since the lowest states are too close to rank with confidence.", "The gap depends on the order: in r²SCAN+U and on the same k-points, another state, with opposed spins and no net moment, has a gap that is 0.10 eV wider."]}, "run_times": {"this_property": ["HSE06 single point with band energies (8 atoms, 50 k-points, bands at 2 k-points, spin-polarised): 10 s on 16 vCPUs (AMD EPYC)."]}}